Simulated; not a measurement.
{"formula": "AgSb(PO4)2", "space_group": "P-3", "property": "Seebeck coefficient against doping and temperature", "of": {"carriers": "electrons"}, "method": {"name": "Boltzmann equation at a constant relaxation time, on r²SCAN's bands with spin–orbit coupling", "program": "The DFT code and BoltzTraP2 26.3.1", "known_error": "In our only tests with gaps over 1 eV in r²SCAN, on three oxides and TiCoSb, whose gaps reach 2.2 eV, it fell short of all 14 measured coefficients, typically by a third."}, "notes": ["BoltzTraP2 interpolated the bands from 82 k-points that symmetry leaves distinct, and misses further points near the edges by about 1 meV.", "Each mass is that of one parabolic band with as many electrons and the same conductivity or Seebeck coefficient.", "The values without an axis are for grains of all orientations side by side.", "While one sign of carrier conducts, the coefficient depends on how the relaxation time changes with energy, and not on its length. The second set of values has scattering in proportion to the density of states, which in doped crystals missed measurements by more, nearly always falling short, and sometimes had the wrong sign.", "The highest power factor is sought among the dopings of 10¹⁷ to 10²¹ per cm³ that give the coefficient the carriers' own sign, and leave the Fermi level within 0.5 eV of the gap.", "Doping only moves the Fermi level in the static crystal's bands, which is crude at 10²¹ per cm³. Phonon drag and polarons are left out, and whether the crystal can be so doped or so heated isn't calculated.", "The remaining notes are on the crystal's structure and ground state.", "r²SCAN puts Cu's and Ag's filled d levels too high, so such a compound's gap is typically 0.8 to 1.5 eV too narrow, and can close.", "With spin–orbit coupling a gap in r²SCAN is usually too narrow, so it needn't be nearer the real one than the gap without."], "caution": "Some of these results are doubtful; see the notes after them.", "structure": {"cell": {"a": 4.737, "c": 7.79}, "sites": [["Ag", "1a", 0, 0, 0], ["Sb", "1b", 0, 0, 0.5], ["P", "2d", "1/3", "2/3", 0.2721], ["O", "2d", "1/3", "2/3", 0.0821], ["O", "6g", 0.0422, 0.3488, 0.348]], "relaxed_in": "r²SCAN", "starting_structure": "a calculated one from the Alexandria database"}, "values": {"net_doping_per_cm3": [1e+18, 1e+19, 1e+20, 1e+21], "seebeck_coefficient_microvolt_per_K": {"300 K": [-415, -223, -75, null], "600 K": [-506, -310, -134, null], "900 K": [-559, -362, -176, -39]}, "seebeck_coefficient_with_scattering_by_density_of_states_microvolt_per_K": {"300 K": [-364, -178, -46, null], "600 K": [-454, -259, -90, null], "900 K": [-504, -308, -126, 11]}, "seebeck_coefficient_by_axis_microvolt_per_K": {"a": {"300 K": [-415, -224, -75, null], "600 K": [-506, -310, -134, null], "900 K": [-560, -363, -177, -45]}, "c": {"300 K": [-415, -223, -74, null], "600 K": [-505, -309, -133, null], "900 K": [-558, -361, -174, -25]}}, "conductivity_over_relaxation_time_1e18_per_ohm_m_s": {"300 K": [0.05, 0.5, 4.7, null], "600 K": [0.048, 0.47, 4.5, null], "900 K": [0.045, 0.45, 4.3, 27]}, "conductivity_over_relaxation_time_by_axis_1e18_per_ohm_m_s": {"a": {"300 K": [0.049, 0.49, 4.6, null], "600 K": [0.047, 0.47, 4.5, null], "900 K": [0.044, 0.44, 4.2, 28]}, "c": {"300 K": [0.052, 0.51, 4.8, null], "600 K": [0.049, 0.49, 4.6, null], "900 K": [0.046, 0.46, 4.4, 26]}}, "fermi_level_above_the_conduction_band_bottom_eV": {"300 K": [-0.06, 0.01, 0.13, null], "600 K": [-0.18, -0.05, 0.12, null], "900 K": [-0.31, -0.13, 0.08, 0.5]}, "conductivity_mass_in_electron_masses": {"300 K": [0.56, 0.56, 0.6, null], "600 K": [0.59, 0.59, 0.62, null], "900 K": [0.63, 0.63, 0.66, 1.0]}, "seebeck_mass_in_electron_masses": {"300 K": [0.54, 0.54, 0.56, null], "600 K": [0.55, 0.55, 0.56, null], "900 K": [0.56, 0.56, 0.56, 0.43]}, "highest_power_factor_over_relaxation_time_1e10_W_per_m_K2_s": {"300 K": 3.0, "600 K": 8.1, "900 K": 14}, "doping_at_that_power_factor_per_cm3": {"300 K": 3e+19, "600 K": 9e+19, "900 K": 1e+20}, "seebeck_coefficient_at_that_power_factor_microvolt_per_K": {"300 K": -136, "600 K": -139, "900 K": -149}, "gap_of_these_bands_eV": 2.67}, "ground_state": {"method": "r²SCAN", "program": "dft", "energy_above_hull_meV_per_atom": 28, "magnetic_order": "none"}, "notes_on_the_results": {"notes": ["The bands have a gap of 2.67 eV, against a gap of 2.81 eV without spin–orbit coupling.", "Within 0.3 eV of their bottom, the conduction bands have minima at Γ (one valley).", "A null Seebeck coefficient at one doping is where the Fermi level would lie over 0.5 eV beyond the gap, which wasn't calculated."]}, "run_times": {"this_property": ["r²SCAN+SOC single point with band energies, 3 runs (12 atoms, 75 k-points): from 4 s (bands at 3 k-points) to 28 s (bands at 52 k-points) on 16 vCPUs, summing to 40 s.", "BoltzTraP2, band interpolation and Boltzmann transport (12 atoms, 7 bands, 82 irreducible k-points): 5 s on 4 vCPUs (Intel Xeon).", "BoltzTraP2, band interpolation and search for valleys (12 atoms, 7 bands, 82 irreducible k-points): 2 s on 4 vCPUs (Intel Xeon).", "Together these used 11 vCPU-minutes."]}}